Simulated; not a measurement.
{"formula": "MnCO3", "space_group": "R-3c", "property": "the elastic constants, and the bulk, shear and Young's moduli", "method": {"name": "small strains, starting from the crystal as relaxed in r²SCAN+D3", "program": "our DFT code", "run_in": "r²SCAN+D3", "as_run": ["Our DFT code strained the relaxed crystal, in r²SCAN+D3."], "by_quantity": ["bulk modulus: r²SCAN+D3, Hill's mean"], "in_general": "The cell is strained slightly along each independent direction, its atoms are relaxed, and the elastic constants are read from the stresses, in the ground state's own method and magnetic order. The moduli are Hill's means for a dense polycrystal at 0 K. They say how a perfect crystal gives at first, and nothing of when it yields or breaks. Our DFT code, VASP or ABINIT gives the forces and stresses, and our own scripts fit the constants to them. Outside our DFT code they also relax the atoms, and they correct VASP's stress for its cutoff."}, "notes": ["Our DFT code strained the relaxed crystal, in r²SCAN+D3."], "caution": "Some of these results are doubtful; see the notes after them.", "values": {"bulk_modulus_in_GPa": 114, "shear_modulus_in_GPa": 48, "Young's_modulus_in_GPa": 127}, "structure": {"cell": {"a": 4.763, "c": 15.475}, "sites": [["Mn", "6b", 0, 0, 0], ["C", "6a", 0, 0, 0.25], ["O", "18e", 0.2699, 0, 0.25]], "relaxed_in": "r²SCAN+D3", "starting_structure": "a measured one from the Crystallography Open Database"}, "notes_on_the_results": {"notes": ["Elastic constants in GPa (atoms relaxed under strains of about 1%, x along a and y in the plane of a and b): C₁₁ = 222, C₁₂ = 95.2, C₁₃ = 76.9, C₃₃ = 128, C₄₄ = 44.2, C₁₄ = 18.8.", "A polycrystal, by Hill's mean: bulk modulus 114 GPa, shear modulus 48.2 GPa, Young's modulus 127 GPa, Poisson's ratio 0.31."], "on_the_method": {"caveats": ["D3's coefficients change steeply with this crystal's size, which may have given it a false cell, energy, modulus or magnetic order."]}}, "run_times": {"this_calculation": ["Our DFT code, r²SCAN+D3 relaxation in a fixed cell for the elastic constants, 5 runs (10 atoms, 196 k-points, spin-polarised): from 9 s (3 steps) to 75 s (6 steps) on 16 vCPUs, summing to 3.8 min."]}}